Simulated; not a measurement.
{"formula": "YCuSnSe3", "space_group": "P2_1/m", "property": "Mössbauer parameters", "of": {"nucleus": "119Sn"}, "method": {"name": "r²SCAN+rVV10", "program": "dft", "known_error": "In our tests its isomer shifts missed 27 measured ones by 0.12 mm/s on average, and its splittings were typically a quarter off, and too large for tin(II)."}, "notes": ["The parameters are for atoms at rest. Velocities are for the γ ray of 23.87 keV. The splitting has the sign of eQVzz, for the excited level's tabulated quadrupole moment Q of −132 mb (Stone, IAEA, INDC(NDS)-0833, 2021).", "The isomer shift is against CaSnO₃ or SnO₂, from the density at the nucleus by a straight line that is fitted to the measured shifts of 27 sites. How well it ranks similar crystals hasn't been tested.", "Spin–orbit coupling is left out, which can move the gradients at and beside Sn. In our tests it moved some heavy elements' by next to nothing, and Bi's in Bi₂Se₃ by over half.", "Where the asymmetry is near 1, the signs and Vzz's axis say little.", "The remaining notes are on the crystal's structure and ground state.", "r²SCAN+rVV10 puts Cu's and Ag's filled d levels too high, so such a compound's gap is typically 0.6 to 1.1 eV too narrow, and can close."], "values": {"sites": {"Sn": {"isomer_shift_mm_per_s": 3.96, "quadrupole_splitting_mm_per_s": -0.27, "Vzz_1e21_V_per_m2": 2.84, "asymmetry": 0.95, "Vzz_axis": "at 45° to its shortest bond (to Se)"}}}, "structure": {"cell": {"a": 8.422, "b": 4.005, "c": 8.856, "beta": 103.46}, "sites": [["Y", "2e", 0.1734, 0.25, 0.1699], ["Cu", "2e", 0.5784, 0.25, 0.5777], ["Sn", "2e", 0.6851, 0.25, 0.236], ["Se", "2e", 0.0691, 0.25, 0.8349], ["Se", "2e", 0.275, 0.25, 0.4946], ["Se", "2e", 0.5981, 0.25, 0.8635]], "relaxed_in": "r²SCAN+rVV10", "starting_structure": "a calculated one from the Alexandria database"}, "ground_state": {"method": "r²SCAN+rVV10", "program": "dft", "energy_above_hull_meV_per_atom": 50, "magnetic_order": "none"}, "notes_on_the_results": {"notes": ["By Löwdin's projections, Sn's valence shell holds 1.93 s and 1.57 p electrons, of which the p orbital along the axis of Vzz holds 0.51 electrons, and the two across it 0.53 each on average. These counts move charge from anions to cations, so they compare only between sites with like neighbours, and to about 0.03 electron. In our tests an imbalance of under 0.2 electron followed the gradient poorly. In a few test crystals an s electron was worth about +3.6 mm/s of shift, and a p electron −0.4."]}, "run_times": {"this_property": ["r²SCAN+rVV10 single point with electric field gradients (12 atoms, 144 k-points): 10 s on 16 vCPUs (AMD EPYC).", "r²SCAN+rVV10 single point (12 atoms, 144 k-points): 30 s on 16 vCPUs (Intel Xeon).", "Together these used 11 vCPU-minutes."]}}